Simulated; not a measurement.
{"formula": "MgAl2O4", "space_group": "Fd-3m", "property": "the elastic constants, and the bulk, shear and Young's moduli", "method": {"name": "small strains, starting from the crystal as relaxed in r²SCAN", "program": "VASP 6.6.1", "run_in": "r²SCAN", "as_run": ["VASP strained the relaxed crystal, in r²SCAN."], "in_general": "The cell is strained slightly along each independent direction, its atoms are relaxed, and the elastic constants are read from the stresses, in the ground state's own method and magnetic order. The moduli are Hill's means for a dense polycrystal at 0 K. They say how a perfect crystal gives at first, and nothing of when it yields or breaks. Our DFT code, VASP or ABINIT gives the forces and stresses, and our own scripts fit the constants to them. Outside our DFT code they also relax the atoms, and they correct VASP's stress for its cutoff."}, "notes": ["VASP strained the relaxed crystal, in r²SCAN."], "structure": {"origin_choice": 2, "cell": {"a": 8.077}, "sites": [["Mg", "8a", 0.125, 0.125, 0.125], ["Al", "16d", 0.5, 0.5, 0.5], ["O", "32e", 0.2636, 0.2636, 0.2636]], "relaxed_in": "r²SCAN", "starting_structure": "a measured one from the Crystallography Open Database"}, "values": {"bulk_modulus_in_GPa": 204, "shear_modulus_in_GPa": 108, "Young's_modulus_in_GPa": 275}, "notes_on_the_results": {"notes": ["Elastic constants in GPa (atoms relaxed under strains of about 1%): C₁₁ = 287, C₁₂ = 162, C₄₄ = 155.", "A polycrystal, by Hill's mean: bulk modulus 204 GPa, shear modulus 108 GPa, Young's modulus 275 GPa, Poisson's ratio 0.28."]}, "run_times": {"this_calculation": ["The learned potential PET-OMat, finite-difference Hessian to precondition DFT's relaxation, 3 runs (14 atoms): 8 to 9 s each on 4 vCPUs (AMD EPYC), summing to 25 s.", "VASP, r²SCAN relaxation in a fixed cell for the elastic constants, 2 runs (14 atoms, 5×5×5 k-mesh, 3 steps): 2.5 to 2.6 min each on 16 vCPUs (AMD EPYC).", "VASP, r²SCAN relaxation in a fixed cell for the elastic constants (14 atoms, 5×5×5 k-mesh, 1 step): 50 s on 4 vCPUs (AMD EPYC).", "Together these used 86 vCPU-minutes."]}}